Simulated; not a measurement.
{"formula": "Ba2CdF6", "space_group": "Immm", "property": "spin–orbit splittings at the band edges", "method": {"name": "r²SCAN with spin–orbit coupling", "program": "our DFT code", "known_error": "In our tests on 11 semiconductors with no atom heavier than tellurium, r²SCAN's split-off energies were typically 5% under the measured ones (in Carrier and Wei, arXiv:cond-mat/0403409), while its gaps are usually too narrow, and its spin splittings have had only one test against measurement (Sakano et al., arXiv:1205.3005)."}, "notes": ["The bands, and so the gap, were made self-consistent with spin–orbit coupling, with no atom moved.", "The crystal has an inversion, which with time reversal keeps every level twofold, so no band's spins are split.", "Coordinates of k are in the reciprocal axes of the conventional cell.", "The remaining notes are on the crystal's structure and ground state.", "The gap of a halide in r²SCAN is typically 25 to 35% too narrow, by our tests."], "structure": {"cell": {"a": 4.219, "b": 5.965, "c": 12.404}, "sites": [["Ba", "4i", 0, 0, 0.3374], ["Cd", "2a", 0, 0, 0], ["F", "4h", 0, 0.2797, 0.5], ["F", "8l", 0, 0.2332, 0.1519]], "relaxed_in": "r²SCAN", "starting_structure": "a calculated one from the Alexandria database"}, "values": {"r²SCAN_gap_without_the_coupling_eV": 5.44, "r²SCAN_gap_with_the_coupling_eV": 5.44, "valence_top_at": "near k = (0.25, 0, 1)", "conduction_bottom_at": "Γ", "valence_spin_splitting_meV": 0, "valence_spin_splitting_coefficient_α_eV_Å": 0, "conduction_spin_splitting_meV": 0, "conduction_spin_splitting_coefficient_α_eV_Å": 0}, "ground_state": {"method": "r²SCAN", "program": "our DFT code", "energy_above_hull_meV_per_atom": 54, "magnetic_order": "none"}, "repeats": [{"of": "a study of the band edges with spin–orbit coupling", "report": ["VASP calculated the crystal again in r²SCAN with spin–orbit coupling, self-consistently and with no atom moved. VASP's levels were taken at the k-points of our DFT code's edges. The bands without the coupling are our DFT code's.", "Band gap with the coupling: 5.42 eV, indirect, from a point near k = (0.25, 0, 1) to Γ. At the conduction edge's k-point the direct gap is only 35 meV wider. Here k is in the reciprocal axes of the conventional cell.", "Without the coupling, neither edge is a threefold level that lies clear of the other bands, so no split-off energy is given.", "The crystal has an inversion, which with time reversal keeps every level twofold, so no band's spins are split."]}], "notes_on_the_results": {"notes": ["Without the coupling, neither edge is a threefold level that lies clear of the other bands, so no split-off energy is given."]}, "run_times": {"this_property": ["Our DFT code, r²SCAN+SOC single point with band energies (9 atoms, 64 k-points, with a search for the band edges over many further k-points): 19 s on 16 vCPUs (Intel Xeon)."]}}